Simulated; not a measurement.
{"formula": "LiCl·H2O", "space_group": "Cmcm", "property": "point defect", "of": {"defect": "interstitial Cl"}, "method": {"name": "r²SCAN supercell at one k-point, searched from several starting structures in PBEsol, relaxed in VASP, given its energies by single points in our DFT code, corrected for its size, and set against HSE06's band edges", "program": "VASP 6.6.1 for the supercells' structures, with our DFT code for their energies, our DFT code for the band edges and the permittivity, and pydefect 0.10.1 for the correction", "known_error": "This sort of defect wasn't checked systematically, but donors' levels deeper than 0.1 eV were 0.4 eV from measured ones on average, and anion vacancies' 0.6 eV; formation energies were 0.5 eV off for Schottky and Frenkel pairs, nearly all in halides, and a like calculation of neutral oxygen vacancies was 0.8 eV off. All those tests but the oxygen vacancies' had VASP's energies for the supercells, and not our DFT code's. The cells weren't relaxed again in our DFT code, which would usually change the energies only slightly. A capture's relaxation and emission peak are more sensitive to that."}, "notes": ["Charges from +1 to −1 were calculated, in a supercell of 80 atoms whose images lie 10.7 Å apart. There, at one mean-value k-point, away from Γ, VASP relaxed twelve defect structures with PBEsol, and then, with r²SCAN, the best at each charge that the defect held. A relaxation stops, often at its first step in the second functional, once it is predicted to gain under 4 meV more in the first or 8 meV in the second, and that gain is counted. One that runs out of steps may have up to 50 meV left. The size correction (after Kumagai and Oba) uses a static permittivity of 8.6 to 9.5 by axis.", "The remaining notes are on the crystal's structure and ground state.", "The gap in r²SCAN is typically 20 to 30% too narrow, by our tests."], "caution": "Some of these results are doubtful; see the notes after them.", "structure": {"cell": {"a": 7.592, "b": 7.681, "c": 7.591}, "sites": [["Li", "4a", 0, 0, 0], ["Li", "4c", 0, 0.3197, 0.25], ["O", "8f", 0, 0.2652, 0.507], ["H", "16h", 0.1004, 0.3147, 0.5705], ["Cl", "8g", 0.2389, 0.0248, 0.25]], "relaxed_in": "r²SCAN", "starting_structure": "a measured one from the Crystallography Open Database"}, "values": {"host_band_gap_eV": 6.94, "stable_charges": [1, 0, -1], "transition_levels": [{"charges": "+1/0", "above_valence_band_eV": 2.19, "below_conduction_band_eV": 4.75}, {"charges": "0/-1", "above_valence_band_eV": 2.99, "below_conduction_band_eV": 3.95}], "formation_energy_with_fermi_level_at_valence_band_top_eV": {"+1": 0.74, "0": 2.93, "-1": 5.92}, "formation_energy_with_fermi_level_in_mid_gap_eV": 2.45, "growth_for_these_energies": {"favours_the_defect": "most", "chemical_potentials_from_elements_at_0_K_eV": {"Cl": -1.2}, "in_equilibrium_with": ["Cl₂ gas at 1000 K and 1 bar"]}, "opposite_growth": {"chemical_potentials_from_elements_at_0_K_eV": {"Cl": -1.71}, "in_equilibrium_with": ["H₂ gas at 1000 K and 1 bar", "solid LiOH·H₂O from the Materials Project", "solid Li₄(OH)₃Cl from the Materials Project"], "adds_to_formation_energy_eV": 0.51}, "unpaired_electrons": {"+1": 0, "0": 1, "-1": 0}, "capture_of_a_carrier": {"charge_before": 0, "captures": "electron", "zero_phonon_line_eV": 3.95, "relaxation_energy_eV": 1.37, "mean_phonon_energy_meV": null, "huang_rhys_factor": null, "classical_barrier_to_nonradiative_capture_eV": null, "emission_peak_if_radiative_eV": 2.59, "emission_width_at_300_K_eV": 0.87}}, "ground_state": {"method": "r²SCAN", "program": "our DFT code", "energy_above_hull_meV_per_atom": 0, "magnetic_order": "none"}, "notes_on_the_results": {"notes": ["Aligned by the mean electrostatic potential, HSE06's valence-band top lies 0.59 eV below r²SCAN's, and its conduction-band bottom 0.20 eV above r²SCAN's, whose gap is 6.15 eV with the supercell's settings. Unless it is said below, a deep level stays put while those edges move, so its depth changes by that edge's shift.", "The formation energies and levels are from single points in our DFT code with r²SCAN, at the same k-point, on the structures that VASP relaxed: the perfect cell's and the defect's at charges of +1, 0 and −1. The elements' energies are our DFT code's too, as the chemical potentials are. The structures, the spins, the orbitals that decide which states count and the relaxation that follows a capture are VASP's. So are r²SCAN's own gap and band edges above.", "At a charge of −1, it has 3 Li at 2.30 to 2.35 Å, 4 H at 2.47 to 2.61 Å and 2 O at 2.78 Å, and one Li atom has moved 1.0 Å towards it. At a charge of 0, with one unpaired electron and 80% of the atoms' spin on two Cl, it has 2 H at 1.97 Å and 1 Li at 2.38 Å, and 2 Cl atoms have moved 0.6 to 0.8 Å away from it. At a charge of +1, it has 2 H at 2.05 Å, 2 Cl at 2.18 to 2.43 Å and 1 Li at 2.50 Å, and one Cl atom has moved 0.7 Å away from it.", "From its element at 0 K, whatever else that would form, it costs 1.20 eV less.", "At a charge of 0 the defect can capture an electron from the conduction-band bottom, which frees 3.95 eV. The atoms then rearrange, by 16.8 amu^½ Å in mass-weighted distance, and give 1.37 eV to phonons, so the emission peaks at 2.59 eV. Of that relaxation, 0.60 eV is the correction for the cell's size, mostly for the ions' polarisation beyond it. The motion and its forces are only those within the cell. An atom moves by 1.5 Å or more, so that distance is too long if a like site lies nearer. By the forces that set off that motion, the phonons' mean energy is 94 meV, and so the Huang–Rhys factor is 15. That makes the band 0.84 eV wide at half its height in the cold, and 0.87 eV at 300 K. The two states' parabolas cross 1.2 eV up, which is the classical barrier to capture without light. Any error in HSE06's gap passes into these energies. One pair of parabolas doesn't describe so long a move, so the phonons' energy, the Huang–Rhys factor and the barrier can't be trusted. In our tests in GaN, this method's emission peaks were 0.15 to 0.9 eV too low.", "Cl₂, H₂ and O₂ are taken as no richer than at 1000 K and 1 bar, and all else is at 0 K. With the Fermi level less than 1.02 eV below the conduction-band bottom its energy is below zero, so it would form until it had pushed the Fermi level back.", "Each charge's spin was chosen at a k-point that splits degenerate levels, and in PBEsol unless another came close there, so a higher one may be the true one. Only its likeliest places were calculated, so a lower one may have been missed. Only the nearest neighbours are listed, so longer bonds may be left out. HSE06 often makes so wide a gap too narrow, by a few tenths of an eV or, in the widest, by over 2 eV, so levels may lie further from one edge or both than is given, and one just inside the true gap may be missed. The edges' error also passes into the formation energies of charged states, and of those with a shallow or localised carrier."]}, "run_times": {"this_property": ["Our DFT code, r²SCAN single point (20 atoms, 36 k-points): 7 s on 4 vCPUs (AMD EPYC).", "Our DFT code, HSE06 single point with band energies (20 atoms, 32 k-points, bands at 1 k-point): 22 s on 16 vCPUs (AMD EPYC).", "Our DFT code, r²SCAN single point with band energies (20 atoms, 108 k-points, bands at 4 k-points): 10 s on 4 vCPUs (AMD EPYC).", "Our DFT code, r²SCAN DFPT Γ-point phonons, permittivity and Born charges with their ground state (20 atoms, 36 k-points, further k-points of its own for the field's response): 22 s on 16 vCPUs (AMD EPYC).", "pydefect, finite-size charge corrections, 14 runs: 2 to 3 s each on 4 vCPUs, summing to 30 s.", "Our DFT code, r²SCAN single point, 4 runs (1 k-point): from 14 s (81 atoms, charged cell) to 2.3 min (80 atoms) on 4 vCPUs (Intel Xeon), summing to 3.2 min.", "Its runs, timed or not, include those on the perfect crystal, and any on an element, but not those behind its hull of competing phases."]}}